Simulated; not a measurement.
{"title": "Al(CH₃)₃(g) → Al(CH₃)₂* + CH₃*, at two bonded surface atoms (bare Ga and bare Sb) on GaSb(110)", "sort": "dissociative adsorption", "process": "epitaxy on GaSb from the vapour, or its doping, pretreatment or contamination", "equation": "Al(CH₃)₃(g) → Al(CH₃)₂* + CH₃*", "surface": "GaSb(110): unreconstructed, and the face of cleavage rather than the usual one of growth. It is clean. The site is two bonded surface atoms (Ga and Sb), which are bare. In the equation, * marks a group on the surface.", "molecules": ["trimethylaluminium"], "series": [{"series": "dissociative adsorption, as the crystal changes (reaction: Al(CH₃)₃(g) → Al(CH₃)₂* + CH₃*; face: (110); cover of the other sites: none; site: two bonded surface atoms)", "what_changes": "the crystal", "here": "GaSb, at two bonded surface atoms (bare Ga and bare Sb)"}, {"series": "dissociative adsorption, as the reaction changes (crystal: GaSb; face: (110); cover of the other sites: none; at two bonded surface atoms (bare Ga and bare Sb))", "what_changes": "the reaction", "here": "Al(CH₃)₃(g) → Al(CH₃)₂* + CH₃*"}], "method": {"slab": "The slab has 5 atomic layers, and was built at the bulk's r²SCAN+rVV10 lattice constants. Its lowest layer is held, as is the underside's ending of H. The top's reconstruction and cover were chosen, and weren't tested against others. For this record DFT relaxed all but the 24 held atoms of the slab's 72 (Ga₃₀Sb₃₀H₁₂), in a periodic cell of 12.95 by 12.21 Å at 90° (1.58 nm²) that is 27.5 Å high.", "dft": "Plane-wave PAW DFT in our DFT code, with a cutoff of 510 eV (around which the plane waves fade out), a 2×2 mesh of k-points shifted from Γ by 0.5 and 0.5 of a step, Gaussian smearing of 0.02 eV and a dipole correction. Each gas is one molecule in a box, at the same cutoff. Structures were converged on r²SCAN+rVV10's own forces, to 0.03 eV/Å unless a doubt says otherwise, by our optimiser, in which a learned potential only chooses the next point. Each energy is then a single point with a search for lower electronic states, magnetic ones included. The values in HSE06-D3(BJ), rev-vdW-DF2, RPBE and ωB97M-V are such single points on r²SCAN+rVV10's structures, and not those methods' own minima or saddles. RPBE has no dispersion term, so can put a state that dispersion binds, as it does a large adsorbed molecule, far too high.", "search": "Paths were searched with the potential PET-MAD (PET-MAD-S 1.6, learned from r²SCAN without spin), with D3(BJ) added. From 2 choices of reacting atoms it relaxed 97 poses with the bonds half made, tried to climb from 12 of them to saddles, and drove the bonds from 10 other starts, and found 10 paths, repeats included. The choices were of these sorts: Al(CH₃)₂ goes to the Ga atom and CH₃ to the Sb atom; Al(CH₃)₂ goes to the Sb atom and CH₃ to the Ga atom. One of the lowest paths was then tried in DFT. Each saddle has a negative curvature in DFT, and was followed down on both sides. A lower path, or another reaction altogether, may exist. Any barrier between the gas and the path's start wasn't searched for in DFT. For the product and adsorbed gas, DFT also began from a like step's form, with this step's elements put in and relaxed on a learned potential.", "zero_point_terms": "They are harmonic, from the vibrations of 19 atoms at and around the reacting bonds, with all the others held. Each is for r²SCAN+rVV10's own states, and needn't suit a method whose value is between others.", "warnings": "The optimiser's points go through the program's interface for dynamics, which can warn of a trajectory's energy whenever the search jumps to an unrelated structure. A real change of electronic state at a given structure shows against its single point, and is then listed as a doubt."}, "known_errors": ["This sort of step missed our check against measurements. Against 3 measured activation energies of hydrides' and HCl's sticking on Si(001) and Ge(001), with zero-point terms added and the lowest of our mechanisms for each, r²SCAN+rVV10 was off by 0.33 eV on average (98% of their mean size), and too low in each. On the same structures the error was 0.26 eV (77%) in HSE06-D3(BJ), 0.21 eV (62%) in rev-vdW-DF2, 0.19 eV (57%) in RPBE. An apparent activation energy of sticking is only a rough measure of the saddle's energy from the gas.", "In 94 random steps of this kind, a second search with two to four times the tries found a path more than 0.1 eV lower, or one with no barrier, in 6, where barriers averaged 1.0 eV. Six slower ones hadn't ended, and neither search can find a mechanism that wasn't among its routes.", "On our structures, mostly of non-metals, VASP's single points repeated 133 of r²SCAN+rVV10's barriers to 0.008 eV on average (1% of their mean size), and 159 reaction energies to 0.012 eV (1%). A finer k-mesh moved such values by under 0.01 eV on average (under 1%), and by 0.17 eV at most.", "Energies are electronic ones, extrapolated to no smearing, with no zero-point, thermal or entropy terms and no spin–orbit coupling. They hold for this slab and coverage, and the slab's size wasn't varied for this case."], "reacting_bonds": {"site_and_mechanism": "Al(CH₃)₂ goes to the Sb atom and CH₃ to the Ga atom", "bonds_to_form": ["Al73–Sb4", "C74–Ga8"], "bonds_to_break": ["Al73–C74"]}, "outcome": "One saddle was found on the path.", "values": [{"quantity": "barrier", "definition": "The energy of the saddle less that of the adsorbed complex. The path itself starts 0.17 eV above the latter, and no barrier between those two was calculated.", "eV": {"r²SCAN+rVV10": 0.33, "HSE06-D3(BJ)": 0.33, "rev-vdW-DF2": 0.38, "RPBE": 0.27, "ωB97M-V": 0.25}, "agreement": "The slab's 4 methods with dispersion span 0.13 eV, or 39% of r²SCAN+rVV10's value.", "zero_point_term_to_add_eV": {"r²SCAN+rVV10": 0.01}}, {"quantity": "saddle's energy from the gas", "definition": "The energy of the saddle less that of the reactants apart. It's negative where the saddle lies below the gas's level.", "eV": {"r²SCAN+rVV10": -0.68, "HSE06-D3(BJ)": -0.89, "rev-vdW-DF2": -0.42, "RPBE": 0.31, "ωB97M-V": -0.77}, "agreement": "The slab's 4 methods with dispersion agree on the sign, and span 0.47 eV, or 69% of r²SCAN+rVV10's value. RPBE, without dispersion, has the opposite sign to r²SCAN+rVV10.", "zero_point_term_to_add_eV": {"r²SCAN+rVV10": 0.06}}, {"quantity": "reverse barrier", "definition": "The energy of the saddle less that of the path's end.", "eV": {"r²SCAN+rVV10": 0.39, "HSE06-D3(BJ)": 0.47, "rev-vdW-DF2": 0.41, "RPBE": 0.2, "ωB97M-V": 0.43}, "agreement": "The slab's 4 methods with dispersion span 0.08 eV, or 21% of r²SCAN+rVV10's value.", "zero_point_term_to_add_eV": {"r²SCAN+rVV10": 0.0}}, {"quantity": "largest rise", "definition": "Each method's own largest rise from one state to a later one, between the reactants and the products, among the states that it calculated. In r²SCAN+rVV10 it's from the adsorbed complex to the saddle.", "eV": {"r²SCAN+rVV10": 0.33, "HSE06-D3(BJ)": 0.33, "rev-vdW-DF2": 0.38, "RPBE": 0.31, "ωB97M-V": 0.25}, "agreement": "The slab's 4 methods with dispersion span 0.13 eV, or 39% of r²SCAN+rVV10's value.", "zero_point_term_to_add_eV": {"r²SCAN+rVV10": 0.01}}, {"quantity": "adsorption energy", "definition": "The energy of the adsorbed complex less that of the reactants apart. It's negative where the gas binds, before it reacts. Only places near the reacting sites were searched.", "eV": {"r²SCAN+rVV10": -1.01, "HSE06-D3(BJ)": -1.22, "rev-vdW-DF2": -0.81, "RPBE": 0.04, "ωB97M-V": -1.02}, "agreement": "The slab's 4 methods with dispersion agree on the sign, and span 0.41 eV, or 41% of r²SCAN+rVV10's value. RPBE, without dispersion, has the opposite sign to r²SCAN+rVV10.", "zero_point_term_to_add_eV": {"r²SCAN+rVV10": 0.05}}, {"quantity": "reaction energy", "definition": "The energy of the path's end less that of the reactants apart. It's negative where the step releases energy. The product is the minimum in which this path ends, and may not be the lowest.", "eV": {"r²SCAN+rVV10": -1.07, "HSE06-D3(BJ)": -1.36, "rev-vdW-DF2": -0.83, "RPBE": 0.11, "ωB97M-V": -1.2}, "agreement": "The slab's 4 methods with dispersion agree on the sign, and span 0.53 eV, or 50% of r²SCAN+rVV10's value. RPBE, without dispersion, has the opposite sign to r²SCAN+rVV10.", "zero_point_term_to_add_eV": {"r²SCAN+rVV10": 0.06}}, {"quantity": "reaction energy to the lowest product found", "definition": "The same equation's energy, to the lowest product found, which DFT relaxed from a form that this or a like step had reached. This case's series take this value. Its route or site, before it relaxed: Al(CH₃)₂ goes to the Sb atom and CH₃ to the Ga atom. In it Sb4 is bonded to Ga7, Ga16, Ga8 and Al73; Ga8 is bonded to C74, Sb5, Sb20 and Sb4; Al73 is bonded to C78, C82, Sb4 and Sb6; C74 is bonded to H75, H77, H76 and Ga8.", "eV": {"r²SCAN+rVV10": -1.15, "HSE06-D3(BJ)": -1.42, "rev-vdW-DF2": -0.89, "RPBE": -0.13, "ωB97M-V": -1.18}, "agreement": "The slab's 4 methods with dispersion agree on the sign, and span 0.53 eV, or 46% of r²SCAN+rVV10's value. RPBE, without dispersion, has the same sign as r²SCAN+rVV10."}], "rate_constants": {"about": "log₁₀ of rates in s⁻¹ over one saddle at one site, by harmonic transition-state theory. Each takes its method's energies, and r²SCAN+rVV10's quantum vibrations of the atoms that the zero-point terms cover, with those under 50 cm⁻¹ raised to that. The spread is that of the methods with dispersion. It isn't the whole error, since tunnelling, other paths, anharmonic motion and the other atoms' entropy are left out. None is given where a barrier is too low for the theory, or from a molecule that the method binds by under 3kT. They haven't been checked against measurements, and aren't rates of growth or etching.", "tables": [{"of": "From the gas over the saddle. It's for a free site and an ideal gas at 1 Torr, and holds while adsorbed molecules mostly desorb again. None is given where they would mostly fill the site.", "rates": [{"celsius": 400, "log10_per_second": {"r²SCAN+rVV10": 4.1, "HSE06-D3(BJ)": null, "rev-vdW-DF2": 2.2, "RPBE": -3.3, "ωB97M-V": null}}, {"celsius": 550, "log10_per_second": {"r²SCAN+rVV10": 3.3, "HSE06-D3(BJ)": 4.6, "rev-vdW-DF2": 1.8, "RPBE": -2.7, "ωB97M-V": 3.9}, "spread_in_decades": 2.8}, {"celsius": 700, "log10_per_second": {"r²SCAN+rVV10": 2.8, "HSE06-D3(BJ)": 3.9, "rev-vdW-DF2": 1.5, "RPBE": -2.3, "ωB97M-V": 3.3}, "spread_in_decades": 2.4}]}, {"of": "From the adsorbed complex over the saddle. The molecule can desorb instead, so this doesn't rank gases by how readily they react.", "rates": [{"celsius": 400, "log10_per_second": {"r²SCAN+rVV10": 10.0, "HSE06-D3(BJ)": 10.0, "rev-vdW-DF2": 9.6, "RPBE": null, "ωB97M-V": 10.7}, "spread_in_decades": 1.1}, {"celsius": 550, "log10_per_second": {"r²SCAN+rVV10": 10.5, "HSE06-D3(BJ)": 10.5, "rev-vdW-DF2": 10.2, "RPBE": null, "ωB97M-V": 11.0}, "spread_in_decades": 0.8}, {"celsius": 700, "log10_per_second": {"r²SCAN+rVV10": 10.8, "HSE06-D3(BJ)": 10.8, "rev-vdW-DF2": 10.6, "RPBE": null, "ωB97M-V": 11.3}, "spread_in_decades": 0.7}]}, {"of": "Backwards from the path's end over the saddle.", "rates": [{"celsius": 400, "log10_per_second": {"r²SCAN+rVV10": 9.3, "HSE06-D3(BJ)": 8.7, "rev-vdW-DF2": 9.2, "RPBE": 10.7, "ωB97M-V": 9.0}, "spread_in_decades": 0.6}, {"celsius": 550, "log10_per_second": {"r²SCAN+rVV10": 9.8, "HSE06-D3(BJ)": 9.4, "rev-vdW-DF2": 9.7, "RPBE": 11.0, "ωB97M-V": 9.6}, "spread_in_decades": 0.4}, {"celsius": 700, "log10_per_second": {"r²SCAN+rVV10": 10.2, "HSE06-D3(BJ)": 9.8, "rev-vdW-DF2": 10.1, "RPBE": 11.2, "ωB97M-V": 10.0}, "spread_in_decades": 0.4}]}]}, "states": {"about": "All of these are r²SCAN+rVV10's, unless a key names another method. An atom's number is its place in the cell, and a bonded neighbour is any atom within about 1.3 times the sum of the covalent radii, which at a saddle can be a mere contact. Energies count from the surface before the step, with any arriving gas far away. An imaginary wavenumber is from DFT's curvature along a direction that the optimiser's model gave, so its size is a lower limit. A slab's gap and edges are those of the whole thin slab at its k-points, surface states and underside included, so they aren't the material's own. Those points omit Γ, so they can overstate even the slab's gap, and serve only to compare states. Where a molecule has no bound empty level, its LUMO is a state of its box. The dipole is the whole cell's, and is positive where its positive end is on top.", "in_order": [{"state": "the surface before the step", "is": "a minimum", "bonded_neighbours_Å": {"Sb4": "Ga7 2.63, Ga8 2.63, Ga16 2.67", "Ga8": "Sb20 2.61, Sb5 2.63, Sb4 2.63"}, "bader_charges_e": {"Sb4": -0.29, "Ga8": 0.33}, "gap_eV": {"r²SCAN+rVV10": 1.35, "HSE06-D3(BJ)": 1.69}, "band_edges_from_the_vacuum_eV": {"r²SCAN+rVV10": {"highest_filled": -5.06, "lowest_empty": -3.72}, "HSE06-D3(BJ)": {"highest_filled": -5.2, "lowest_empty": -3.51}}, "dipole_e_Å": 0.03}, {"state": "the arriving gas", "is": "a molecule of AlC₃H₉", "lengths_Å": {"Al73–C74": 1.95}, "bonded_neighbours_Å": {"Al73": "C82 1.95, C78 1.95, C74 1.95", "C74": "H76 1.09, H77 1.09, H75 1.10, Al73 1.95"}, "bader_charges_e": {"Al73": 2.35, "C74": -0.75}, "homo_lumo_gap_eV": {"r²SCAN+rVV10": 5.76, "HSE06-D3(BJ)": 6.41}}, {"state": "the adsorbed complex", "is": "a minimum off the path, the lowest that was found with the gas whole, which may lie at another site", "energy_eV": -1.01, "lengths_Å": {"Al73–C74": 2.04, "Al73–Sb4": 2.85, "C74–Ga2": 2.52}, "bonded_neighbours_Å": {"Ga2": "C74 2.52, Sb14 2.64, Sb10 2.66, Sb11 2.66", "Sb4": "Ga8 2.62, Ga7 2.63, Ga16 2.69, Al73 2.85", "Al73": "C78 1.96, C82 1.98, C74 2.04, Sb4 2.85", "C74": "H76 1.09, H77 1.09, H75 1.10, Al73 2.04, Ga2 2.52"}, "bader_charges_e": {"Ga2": 0.46, "Sb4": -0.59, "Al73": 2.32, "C74": -0.72, "sum over the atoms from the gas": 0.03}, "gap_eV": {"r²SCAN+rVV10": 1.39, "HSE06-D3(BJ)": 1.74}, "dipole_e_Å": 0.0, "other_bonds_since_the_reactants": "Ga2–C74 formed"}, {"state": "the path's start", "is": "a minimum", "energy_eV": -0.84, "lengths_Å": {"Al73–Sb4": 2.8, "C74–Ga8": 2.22, "Al73–C74": 2.13}, "bonded_neighbours_Å": {"Sb4": "Ga7 2.63, Ga16 2.65, Ga8 2.74, Al73 2.80", "Ga8": "C74 2.22, Sb20 2.64, Sb5 2.66, Sb4 2.74, Al73 2.75", "Al73": "C78 1.95, C82 1.96, C74 2.13, Ga8 2.75, Sb4 2.80", "C74": "H75 1.09, H77 1.09, H76 1.10, Al73 2.13, Ga8 2.22"}, "bader_charges_e": {"Sb4": -0.63, "Ga8": 0.46, "Al73": 2.32, "C74": -0.74, "sum over the atoms from the gas": 0.14}, "gap_eV": {"r²SCAN+rVV10": 1.38, "HSE06-D3(BJ)": 1.73}, "dipole_e_Å": 0.16, "other_bonds_since_the_reactants": "Ga8–Al73 formed"}, {"state": "the saddle", "is": "a saddle", "energy_eV": -0.68, "lengths_Å": {"Al73–Sb4": 2.64, "C74–Ga8": 2.02, "Al73–C74": 2.76}, "angles_deg": {"C74–Al73–Sb4": 89, "Al73–C74–Ga8": 83}, "imaginary_wavenumber_per_cm": 49, "bonded_neighbours_Å": {"Sb4": "Ga7 2.62, Ga16 2.64, Ga8 2.70, Al73 2.64", "Ga8": "C74 2.02, Sb20 2.64, Sb5 2.66, Sb4 2.70", "Al73": "C78 1.94, C82 1.95, Sb4 2.64", "C74": "H75 1.09, H77 1.09, H76 1.10, Ga8 2.02"}, "bader_charges_e": {"Sb4": -0.88, "Ga8": 0.61, "Al73": 2.25, "C74": -0.47, "sum over the atoms from the gas": 0.26}, "gap_eV": {"r²SCAN+rVV10": 1.35, "HSE06-D3(BJ)": 1.7}, "dipole_e_Å": 0.28}, {"state": "the path's end", "is": "a minimum", "energy_eV": -1.07, "lengths_Å": {"Al73–Sb4": 2.65, "C74–Ga8": 1.98, "Al73–C74": 5.24}, "bonded_neighbours_Å": {"Sb4": "Ga7 2.63, Ga16 2.67, Ga8 2.74, Al73 2.65", "Ga8": "C74 1.98, Sb5 2.65, Sb20 2.66, Sb4 2.74", "Al73": "C82 1.95, C78 1.95, Sb4 2.65", "C74": "H75 1.09, H77 1.09, H76 1.09, Ga8 1.98"}, "bader_charges_e": {"Sb4": -0.88, "Ga8": 0.69, "Al73": 2.2, "C74": -0.39, "sum over the atoms from the gas": 0.25}, "gap_eV": {"r²SCAN+rVV10": 1.38, "HSE06-D3(BJ)": 1.74}, "dipole_e_Å": 0.28}]}, "structures": {"about": "Positions in Å of the reacting groups and the atoms that hold them, with the vacuum along +z. The slab is periodic in its plane, so two bonded atoms may be printed a cell apart. The minima and saddles are r²SCAN+rVV10's.", "the path's start": "Sb4 2.09 4.21 16.15; Sb5 6.43 4.23 16.29; Ga7 -0.07 5.57 15.54; Ga8 4.32 5.79 15.86; Ga16 2.21 2.93 13.83; Sb20 4.30 7.52 13.88; Al73 2.96 5.83 18.26; C74 4.40 7.23 17.55; H75 3.80 8.12 17.35; H76 4.60 7.17 18.64; H77 5.40 7.42 17.17; C78 3.77 4.64 19.58; H79 4.10 5.20 20.46; H80 3.05 3.89 19.93; H81 4.63 4.10 19.19; C82 1.35 6.90 18.52; H83 1.06 7.45 17.61; H84 0.50 6.27 18.81; H85 1.48 7.65 19.30", "the saddle": "Sb4 2.15 4.45 15.90; Sb5 6.43 4.27 16.28; Ga7 -0.14 5.66 15.49; Ga8 4.39 5.97 16.02; Ga16 2.19 2.84 13.81; Sb20 4.34 7.53 13.90; Al73 2.57 4.93 18.46; C74 4.26 6.99 17.76; H75 3.41 7.66 17.82; H76 4.35 6.40 18.69; H77 5.17 7.60 17.77; C78 3.75 3.80 19.51; H79 4.08 4.30 20.43; H80 3.21 2.89 19.81; H81 4.63 3.49 18.96; C82 1.23 6.19 19.11; H83 1.01 6.97 18.38; H84 0.29 5.67 19.33; H85 1.55 6.69 20.03", "the path's end": "Sb4 2.21 4.50 15.99; Sb5 6.47 4.25 16.30; Ga7 -0.14 5.58 15.53; Ga8 4.49 6.01 16.14; Ga16 2.17 2.97 13.81; Sb20 4.33 7.49 13.93; Al73 2.06 2.33 17.51; C74 4.28 7.07 17.79; H75 3.36 7.65 17.77; H76 4.25 6.40 18.65; H77 5.12 7.75 17.90; C78 3.78 1.65 18.14; H79 4.12 2.26 18.98; H80 3.71 0.62 18.50; H81 4.58 1.71 17.39; C82 0.34 1.63 18.10; H83 -0.07 2.28 18.88; H84 -0.42 1.61 17.32; H85 0.44 0.63 18.53"}, "run_times": ["relaxations with the learned potential PET-MAD and D3(BJ) (72 atoms): 19 s on 8 vCPUs (AMD EPYC).", "search for the step's paths with the learned potential PET-MAD and D3(BJ) (85 atoms): 1,633 s on 16 vCPUs (AMD EPYC).", "r²SCAN+rVV10 relaxation in our DFT code, with the learned potential PET-MAD choosing the steps, 5 runs (72 to 85 atoms): 82 to 733 s each on 16 vCPUs (AMD EPYC, AMD EPYC 9755, Intel Xeon, Intel Xeon 6975P-C).", "r²SCAN+rVV10 single point in our DFT code, with a search for lower electronic states, 8 runs (72 to 85 atoms): 198 to 489 s each on 16 vCPUs (AMD EPYC, AMD EPYC 9755, Intel Xeon, Intel Xeon 6975P-C).", "r²SCAN+rVV10 relaxation of a molecule in our DFT code, with the learned potential PET-MAD choosing the steps (13 atoms): 23 s on 8 vCPUs (AMD EPYC).", "r²SCAN+rVV10 single point of a molecule in our DFT code, with a search for lower electronic states (13 atoms): 24 s on 8 vCPUs (AMD EPYC).", "r²SCAN+rVV10 search for saddles and their ends in our DFT code, with the learned potential PET-MAD choosing the steps (85 atoms): 900 s on 16 vCPUs (Intel Xeon).", "rev-vdW-DF2 single point in our DFT code, with a search for lower electronic states, 2 runs (72 to 85 atoms): 122 to 234 s each on 16 vCPUs (AMD EPYC 9755, Intel Xeon).", "RPBE single point in our DFT code, with a search for lower electronic states, 2 runs (72 to 85 atoms): 147 to 173 s each on 16 vCPUs (AMD EPYC 9755, Intel Xeon 6975P-C).", "HSE06-D3(BJ) single point in our DFT code, with a search for lower electronic states, 2 runs (72 to 85 atoms): 27 to 30 s each on one H100.", "ωB97M-V single point in our DFT code, with a search for lower electronic states, 2 runs (72 to 85 atoms): 83 to 85 s each on one H100.", "rev-vdW-DF2 single point of a molecule in our DFT code, with a search for lower electronic states (13 atoms): 16 s on 8 vCPUs (AMD EPYC).", "RPBE single point of a molecule in our DFT code, with a search for lower electronic states (13 atoms): 10 s on 8 vCPUs (AMD EPYC).", "HSE06-D3(BJ) single point of a molecule in our DFT code, with a search for lower electronic states (13 atoms): 24 s on 8 vCPUs (AMD EPYC).", "ωB97M-V single point of a molecule in our DFT code, with a search for lower electronic states (13 atoms): 51 s on 8 vCPUs (AMD EPYC).", "rev-vdW-DF2 single points on 4 structures in our DFT code, with a search for lower electronic states (85 atoms): 851 s on 16 vCPUs (AMD EPYC 9755).", "RPBE single points on 4 structures in our DFT code, with a search for lower electronic states (85 atoms): 848 s on 16 vCPUs (AMD EPYC 9755).", "HSE06-D3(BJ) single points on 4 structures in our DFT code, with a search for lower electronic states (85 atoms): 145 s on one H100.", "ωB97M-V single points on 4 structures in our DFT code, with a search for lower electronic states (85 atoms): 338 s on one H100.", "r²SCAN+rVV10 force constants by finite differences in our DFT code, 5 runs (72 to 85 atoms): 545 to 4,341 s each on 16 vCPUs (AMD EPYC, AMD EPYC 9755, Intel Xeon, Intel Xeon 6975P-C).", "r²SCAN+rVV10 force constants by finite differences in our DFT code (13 atoms): 209 s on 8 vCPUs (AMD EPYC).", "search for paths from the adsorbed complex with the learned potential PET-MAD and D3(BJ) (85 atoms): 2,670 s on 8 vCPUs (AMD EPYC 9755).", "r²SCAN+rVV10 search for a saddle in our DFT code, with the learned potential PET-MAD choosing the steps (85 atoms): 426 s on 16 vCPUs (AMD EPYC 9755)."]}